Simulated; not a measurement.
{"formula": "ZnNi2O4", "space_group": "I4_1/amd", "property": "Bader charges", "method": {"name": "r²SCAN+U (U = 2.4 eV on Ni), with Bader's analysis of the density", "program": "our DFT code", "known_error": "In our tests on over 100 crystals, our DFT code's and VASP's mean charges of an element differed by 0.01 e in the median, and by about 0.3 e at most, in perchlorates, where our DFT code's match a calculation with all the electrons."}, "notes": ["A Bader charge is not an oxidation state: in a salt it's usually smaller, and in an alloy it also counts how the atoms share the space.", "Our own script averages the atoms' charges, and gives any maximum of the density on a bond between two like atoms of a non-metal or metalloid to those atoms.", "The remaining notes are on the crystal's structure and ground state.", "In our tests on oxides, the gap in r²SCAN with a U missed measured ones by 0.5 eV on average, and was about as often too wide as too narrow.", "r²SCAN+U can choose the wrong magnetic order, or give one to a crystal that really has none."], "caution": "The crystal's structure or ground state is in some doubt; see the notes after the results.", "values": {"mean_charges_e": {"Zn": 1.35, "Ni": 1.47, "O": -1.07}, "mean_basin_volumes_Å3": {"Zn": 10.4, "Ni": 7.5, "O": 10.9}}, "structure": {"origin_choice": 2, "cell": {"a": 5.602, "c": 8.8}, "sites": [["Zn", "4a", 0, 0.75, 0.125], ["Ni", "8d", 0, 0, 0.5], ["O", "16h", 0, 0.0241, 0.2618]], "relaxed_in": "r²SCAN+U (U = 2.4 eV on Ni)", "starting_structure": "a calculated one from the Open Quantum Materials Database"}, "ground_state": {"method": "r²SCAN+U", "program": "our DFT code", "energy_above_hull_meV_per_atom": 0, "magnetic_order": "ferromagnetic", "kind_of_order_is_decided_in_this_method": false}, "notes_on_the_results": {"notes": ["The remaining notes are on the crystal's structure and ground state.", "The magnetic order is undecided, since the lowest states are too close to rank with confidence."]}, "run_times": {"this_property": ["Our DFT code, r²SCAN+U single point with Bader charges (14 atoms, 9×9×9 k-mesh, spin-polarised): 29 s on 16 vCPUs (AMD EPYC)."]}}